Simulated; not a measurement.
{"formula": "EuNpO4", "space_group": "R-3m", "property": "magnetic ground state among collinear orders", "method": {"name": "r²SCAN", "program": "dft", "known_error": "On compounds of Ce, Yb and the actinides in our tests, it told rightly whether a magnet has a net moment or is an antiferromagnet in 29 of 41, and gave moments to 30 of 43 that have no magnetic order."}, "notes": ["The moments are spins alone, and a site's is that within a sphere whose radius is about 0.4 of its atom's shortest bond.", "A label such as O1 counts that element's sites, in the structure's order.", "The values with spin–orbit coupling rest on a further run, with no atom moved and the spins started along c. All the others leave it out. A small change in an actinide's spin doesn't show that the coupling matters little.", "The polarisation is averaged over about 0.1 eV.", "r²SCAN can make the volume of a compound of divalent Eu 5% too small. It also binds trivalent Eu too weakly, by about 0.6 eV for each Eu atom beyond its usual error, in our test against measurement.", "A partly filled 5f shell has several states in r²SCAN, and a calculation can end in one that is up to 0.1 eV per atom above the lowest, with another gap and another ranking of the magnetic orders.", "The moments on neptunium are the spins alone, without the orbital moment, which opposes the spin and is usually as large or larger. The real moments on neptunium, and their order, may be quite different, or they may vanish.", "r²SCAN can give a metal moments that are too large, or that the real one lacks, and can choose the wrong order."], "caution": "Some of these results are doubtful; see the notes after them.", "values": {"magnetic_order": "ferromagnetic", "kind_of_order_is_decided_in_this_method": false, "net_moment_μB_per_formula_unit": 8.0, "magnetisation_T": 1.19, "site_moments_μB": {"Eu": 6.08, "Np": [1.75, 1.72], "O1": -0.07, "O2": -0.11}, "spin_polarisation_at_fermi_level_percent": 100, "whole_band_gap_of_the_insulating_spin_eV": 2.98, "with_spin_orbit": {"sizes_of_spin_moments_μB": {"Eu": 6.05, "Np": 1.62}, "net_spin_moment_μB_per_formula_unit": 7.88}, "without_it_on_the_same_k_points": {"sizes_of_spin_moments_μB": {"Eu": 6.08, "Np": 1.74}, "net_spin_moment_μB_per_formula_unit": 8.0}, "list_of_orders_from_another_structure_or_filling": [{"order": "spins opposed in half of the Np–Np pairs at 3.88 Å, 1/3 at 6.42 Å and 1/4 of the Eu–Np pairs at 3.75 Å", "energy_meV_per_magnetic_atom": -43}, {"order": "parallel spins with another filling of the orbitals", "energy_meV_per_magnetic_atom": -41}, {"order": "spins opposed in 2/3 of the Np–Np pairs at 3.88 Å, 1/3 at 6.42 Å and 1/3 of the Eu–Np pairs at 3.75 Å", "energy_meV_per_magnetic_atom": -35}, {"order": "parallel spins", "energy_meV_per_magnetic_atom": 0}, {"order": "Eu opposed to Np (spins opposed in none of the Np–Np pairs at 3.88 Å, none at 6.42 Å and all of the Eu–Np pairs at 3.75 Å)", "energy_meV_per_magnetic_atom": 25}]}, "structure": {"cell": {"a": 3.895, "c": 17.942}, "sites": [["Eu", "3a", 0, 0, 0], ["Np", "3b", 0, 0, 0.5], ["O", "6c", 0, 0, 0.1334], ["O", "6c", 0, 0, 0.384]], "relaxed_in": "r²SCAN", "starting_structure": "a calculated one, made by putting other elements into a structure from the Materials Project or the Crystallography Open Database and relaxing it with the learned potential PET-OMat"}, "ground_state": {"method": "r²SCAN", "program": "dft", "energy_above_hull_meV_per_atom": 0}, "notes_on_the_results": {"notes": ["By their coarse meshes of k-points, the list's energies can be several meV off.", "The runs in the list of orders had another structure, spin state or filling of the orbitals than the ground state, so their energies don't measure the coupling of its spins.", "Its Eu has a moment of about 6 μB, which marks it as trivalent, or nearly so. The real trivalent ion has no moment in its ground state, since its orbital moment, which is left out here, cancels its spin. r²SCAN also puts its one empty majority-spin 4f level at or just above the Fermi level, which closes any real gap or makes it far too narrow.", "The magnetic order is undecided, since an order that lay near or below parallel spins in rougher runs has no final run on this structure. The values are for the lowest that has one.", "This is the lowest state found from 11 collinear starts. The list's distances and energies, per Eu or Np atom, are from rougher runs with fewer k-points, on the structure to which parallel spins first relaxed. With the two compared states relaxed and with the full k-points, the best other state, with Eu opposed to Np, lies 17.2 meV per Eu or Np atom higher. The list leaves out further states, from −26 up.", "Parallel spins gain 62 meV per Eu or Np atom by a distortion that changes the crystal's symmetry, to which an opposed order led. Much of that gain may come from another filling of the f orbitals, and not from the atoms' moves.", "A distortion to a lower symmetry strains the crystal by up to 0.9% and shifts atoms by up to 0.06 Å, which is averaged out in the structure that is given. Before that averaging, half of Np has 8 O at 2.08 to 2.38 Å, 1/4 has 8 O at 2.07 to 2.37 Å and 1/4 has 8 O at 2.09 to 2.36 Å; half of Eu has 8 O at 2.37 to 2.44 Å and half has 8 O at 2.39 to 2.44 Å.", "Another order, which lay 26 meV per Eu or Np atom below parallel spins in the rougher runs, has no final run on this state's structure. So their lead may be smaller.", "It is a half-metal, with its gap in the minority spin. r²SCAN puts europium's filled 4f states too high, which often closes a gap, and then makes its magnetic order and spin polarisation unreliable. In that functional the crystal's electrons nearly fill whole bands, so the real one may well be a semiconductor. r²SCAN puts the filled 5f levels of neptunium too high and the empty ones too low, which can close a gap, and then makes its magnetic order and spin polarisation unreliable. Such salts are usually insulators, so the real crystal may well have a gap."]}}